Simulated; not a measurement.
{"formula": "YFe2Ge2", "space_group": "I4/mmm", "property": "magnetocrystalline anisotropy and orbital moments", "method": {"name": "r²SCAN with spin–orbit coupling, in the projected form, by second variation, summed by tetrahedra", "program": "dft", "known_error": "On 20 ferromagnetic metals in our tests, given their measured structures and orders, it had the measured easy direction for 16 and the anisotropy constant within a factor of two for 10, but another order can reverse its sign. r²SCAN has no unique form for spins that can tilt. On 60 random magnets with small cells, in the DFT code but with smearing, older PAW data and coarser k-meshes, the spin–orbit part in its multicollinear form, which we trust less, differed from the projected form's by a median of 21%, and had the other sign for 6. In the projected form, second variation came within 10% of self-consistent runs for 56 of the 58 of those that had both."}, "notes": ["The anisotropy is for 0 K, and includes the dipolar energy. We haven't tested the orbital moments against measurements.", "The remaining notes are on the crystal's structure and ground state.", "r²SCAN can give a metal moments that are too large, or that the real one lacks, and can choose the wrong order."], "values": {"anisotropy_constant_MJ_per_m3": -0.74, "anisotropy_energy_meV_per_magnetic_atom": -0.19, "easy_plane_at_right_angles_to": "c", "direction_is_clear_of_the_k_point_error": true, "field_that_turns_it_out_of_the_plane_T": 2.5, "spin_magnetisation_T": 0.74, "orbital_moments_μB": {"spins along c": {"Fe": 0.068}, "spins along a": {"Fe": 0.07}}}, "structure": {"cell": {"a": 3.919, "c": 10.878}, "sites": [["Y", "2a", 0, 0, 0], ["Fe", "4d", 0, 0.5, 0.25], ["Ge", "4e", 0, 0, 0.3857]], "relaxed_in": "r²SCAN", "starting_structure": "a calculated one from the Materials Project"}, "ground_state": {"method": "r²SCAN", "program": "dft", "energy_above_hull_meV_per_atom": 0, "magnetic_order": "ferromagnetic"}, "notes_on_the_results": {"notes": ["Spin–orbit coupling is added to the collinear state by second variation. In r²SCAN the spin moments within atomic spheres are Fe 2.77, Ge −0.05 μB.", "The spins lie in the plane at right angles to c. Along c they cost 0.194 meV per magnetic atom more, so K = −0.74 MJ/m³.", "In meV per magnetic atom, the energy along a less that along c is made of −0.133 from spin–orbit coupling in second variation with smearing, +0.002 from removing the smearing and −0.063 from the dipolar fields between the atoms (without a sample's shape). Half the change in each element's spin–orbit energy is Y −0.044, Fe −0.085, Ge −0.003. That splits what two elements cause together equally between them, and would add up to the first part if second order were exact.", "Orbital moments are means over a site's atoms, projected on orthogonalised (Löwdin) atomic orbitals, in second variation, and positive where parallel to the atom's spin.", "As a magnet it has no easy axis, and so no magnetic hardness.", "The dipolar part is summed over the spin density of the run without spin–orbit coupling. It leaves out each atom's field on itself, taking an atom to be all the points that lie nearest to it. With touching spheres as the atoms, it would be −0.061 meV per magnetic atom, in place of −0.063.", "In its projected form, r²SCAN sees the spin density only along the direction that is being tested, so a tilt of the spins away from that direction has no exchange field.", "The finest k-mesh has 4,096 points. The directions' energies are summed on it by tetrahedra, which have no smearing but converge more slowly with the k-mesh. The density, the spin and orbital moments and the elements' shares have a Gaussian smearing of 0.1 eV. The PAW data and the cutoff, of 561 eV, are the defaults of the DFT code."]}, "run_times": {"this_property": ["r²SCAN single point (5 atoms, 512 k-points, spin-polarised): 42 s on 4 vCPUs (Intel Xeon).", "NumPy and SciPy, dipolar sum over the spin density: 6 s on 4 vCPUs (Intel Xeon).", "r²SCAN single point with force-theorem magnetic anisotropy, continued from the converged state, 2 runs (5 atoms, 512 k-points, spin-polarised): 1.7 min and 4.7 min (4,096-point k-mesh for the non-self-consistent bands) on 4 vCPUs (Intel Xeon).", "Together these used 29 vCPU-minutes."]}}